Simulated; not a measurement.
{"series": "A vacancy of O (4-fold in the interior), in a stack of monoclinic HfO₂(001) between TaC(001) electrodes, by its depth", "what_changes": "its depth", "about": "These values are gathered from the members' own records, and the series may have further members that aren't given here. A pair of members is compared in the methods that have both. The methods disagree on it if two put it in opposite orders, each by more than any stated margin, and it's otherwise too close to tell if one is within that margin. Signs are counted likewise. A percentage is null where the mean size is within the margin. Agreement between methods doesn't show that they're right.", "quantities": [{"quantity": "the formation energy at the electrode's Fermi level, with atoms from their elements, in eV", "methods_and_checks": ["Plane-wave PAW DFT, with waves that fade out about a cutoff of 510 eV and end at 561, a shifted 2×2×1 k-mesh and 0.2 eV of Gaussian smearing, extrapolated to none. The meta-GGA r²SCAN relaxed all the atoms, and so did the screened hybrid HSE06 for a defect that was put over 3.5 Å into the oxide. The other values, with the meta-GGA LAK's and the GGA PBEsol's, are single points on r²SCAN's structures. Each functional's last run had a search for lower electronic states, and a free spin unless a note says otherwise. A hybrid gives the oxide the widest gap of these, and is the least suited to the metal. Against 10 measured barriers for electrons, in stacks with stoichiometric interfaces, HSE06 was 1.34 eV off on average (42% of their size), mostly too low. That failed our check, as it did no better between like cases than predicting no change. Against 8 measured barriers for electrons, in stacks with oxidised interfaces, HSE06 was 0.80 eV off on average (25% of their size), mostly too low. That failed our check, as it did no better between like cases than predicting no change. A defect's shift of the barrier had the measured sign in 9 of 9 cases in HSE06, as a median over sites, though 7 of those medians were under 0.1 eV. No formation energy or size of a shift was checked. The cell is neutral, so any charge on the defect comes from the electrodes, whose Fermi level sets it. Every value is for this cell's 7.5 × 10¹³ defects per cm², with no correction to a lone defect. Inside the oxide that density favours smaller charges, lowers a positive defect's levels and raises a negative one's. No value has vibrations or temperature. The electrode has drawn O outwards, so that the oxide's outer layers are rebuilt and have O vacancies of their own. "], "members": [{"member": "2.1 Å from the electrode's outer plane at interface 1, where O133 had two Hf and one Ta", "note": "In r²SCAN Hf142 has left its site, 2.5 Å from the electrode's outer plane at interface 1, for a place 2.1 Å away and 2.4 Å from the electrode's outer plane at interface 1. So the values are of the defect together with that rearrangement.", "HSE06": 4.84, "LAK": 5.21, "r²SCAN": 5.14, "PBEsol": 4.77}, {"member": "2.1 Å from the electrode's outer plane at interface 2, where O310 had two Hf and one Ta", "note": "In r²SCAN C4 has left its site, in the electrode's outer plane at interface 2, for a place 3.9 Å away and 1.5 Å from the electrode's outer plane at interface 2. So the values are of the defect together with that rearrangement. The barrier's shift is this form's, and not the defect's in general. In r²SCAN another form, in which no atom has left its site, is 0.97 eV higher, and at this cell's density shifts it by −0.04 eV instead of +0.06.", "HSE06": 4.43, "LAK": 4.94, "r²SCAN": 4.84, "PBEsol": 4.38}], "agreement": {"margin": 0.05, "all methods": {"on_each_member's_sign": {"agree": 2, "disagree": 0}, "on_each_pair's_order": {"agree": 1, "disagree": 0}}, "LAK against HSE06": {"on_each_member's_sign": {"agree": 2, "disagree": 0}, "on_each_pair's_order": {"agree": 1, "disagree": 0}, "mean_difference": 0.44, "mean_absolute_difference_as_percent_of_the_mean_size": 9.5, "mean_absolute_difference_in_changes_between_members_as_percent_of_their_mean_size": 34.1}, "r²SCAN against HSE06": {"on_each_member's_sign": {"agree": 2, "disagree": 0}, "on_each_pair's_order": {"agree": 1, "disagree": 0}, "mean_difference": 0.355, "mean_absolute_difference_as_percent_of_the_mean_size": 7.7, "mean_absolute_difference_in_changes_between_members_as_percent_of_their_mean_size": 26.8}, "PBEsol against HSE06": {"on_each_member's_sign": {"agree": 2, "disagree": 0}, "on_each_pair's_order": {"agree": 1, "disagree": 0}, "mean_difference": -0.06, "mean_absolute_difference_as_percent_of_the_mean_size": 1.3, "mean_absolute_difference_in_changes_between_members_as_percent_of_their_mean_size": 4.9}}}, {"quantity": "the shift of the electron barrier at the nearer interface, in eV", "methods_and_checks": ["Plane-wave PAW DFT, with waves that fade out about a cutoff of 510 eV and end at 561, a shifted 2×2×1 k-mesh and 0.2 eV of Gaussian smearing, extrapolated to none. The meta-GGA r²SCAN relaxed all the atoms, and so did the screened hybrid HSE06 for a defect that was put over 3.5 Å into the oxide. The other values, with the meta-GGA LAK's and the GGA PBEsol's, are single points on r²SCAN's structures. Each functional's last run had a search for lower electronic states, and a free spin unless a note says otherwise. A hybrid gives the oxide the widest gap of these, and is the least suited to the metal. Against 10 measured barriers for electrons, in stacks with stoichiometric interfaces, HSE06 was 1.34 eV off on average (42% of their size), mostly too low. That failed our check, as it did no better between like cases than predicting no change. Against 8 measured barriers for electrons, in stacks with oxidised interfaces, HSE06 was 0.80 eV off on average (25% of their size), mostly too low. That failed our check, as it did no better between like cases than predicting no change. A defect's shift of the barrier had the measured sign in 9 of 9 cases in HSE06, as a median over sites, though 7 of those medians were under 0.1 eV. No formation energy or size of a shift was checked. The cell is neutral, so any charge on the defect comes from the electrodes, whose Fermi level sets it. Every value is for this cell's 7.5 × 10¹³ defects per cm², with no correction to a lone defect. Inside the oxide that density favours smaller charges, lowers a positive defect's levels and raises a negative one's. No value has vibrations or temperature. The electrode has drawn O outwards, so that the oxide's outer layers are rebuilt and have O vacancies of their own. "], "members": [{"member": "2.1 Å from the electrode's outer plane at interface 1, where O133 had two Hf and one Ta", "note": "In r²SCAN Hf142 has left its site, 2.5 Å from the electrode's outer plane at interface 1, for a place 2.1 Å away and 2.4 Å from the electrode's outer plane at interface 1. So the values are of the defect together with that rearrangement.", "HSE06": 0.0, "LAK": -0.01, "r²SCAN": -0.02, "PBEsol": -0.03}, {"member": "2.1 Å from the electrode's outer plane at interface 2, where O310 had two Hf and one Ta", "note": "In r²SCAN C4 has left its site, in the electrode's outer plane at interface 2, for a place 3.9 Å away and 1.5 Å from the electrode's outer plane at interface 2. So the values are of the defect together with that rearrangement. The barrier's shift is this form's, and not the defect's in general. In r²SCAN another form, in which no atom has left its site, is 0.97 eV higher, and at this cell's density shifts it by −0.04 eV instead of +0.06.", "HSE06": 0.05, "LAK": 0.05, "r²SCAN": 0.06, "PBEsol": 0.07}], "agreement": {"margin": 0.02, "all methods": {"on_each_member's_sign": {"agree": 1, "disagree": 0, "too_close_to_tell": 1}, "on_each_pair's_order": {"agree": 1, "disagree": 0}}, "LAK against HSE06": {"on_each_member's_sign": {"agree": 1, "disagree": 0, "too_close_to_tell": 1}, "on_each_pair's_order": {"agree": 1, "disagree": 0}, "mean_difference": -0.005, "mean_absolute_difference_as_percent_of_the_mean_size": 20.0, "mean_absolute_difference_in_changes_between_members_as_percent_of_their_mean_size": 20.0}, "r²SCAN against HSE06": {"on_each_member's_sign": {"agree": 1, "disagree": 0, "too_close_to_tell": 1}, "on_each_pair's_order": {"agree": 1, "disagree": 0}, "mean_difference": -0.005, "mean_absolute_difference_as_percent_of_the_mean_size": 60.0, "mean_absolute_difference_in_changes_between_members_as_percent_of_their_mean_size": 60.0}, "PBEsol against HSE06": {"on_each_member's_sign": {"agree": 1, "disagree": 0, "too_close_to_tell": 1}, "on_each_pair's_order": {"agree": 1, "disagree": 0}, "mean_difference": -0.005, "mean_absolute_difference_as_percent_of_the_mean_size": 100.0, "mean_absolute_difference_in_changes_between_members_as_percent_of_their_mean_size": 100.0}}}]}